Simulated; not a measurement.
{"material": "I4/mmm In(101) on Pmmm KAuO₂(011)", "family": "metals on semiconductors and insulators", "design": {"substrate": "KAuO2", "film": "In", "fit": 1}, "method": "One abrupt interface between two stoichiometric slabs in vacuum, at 0 K, with the film strained to the substrate. Indices are on the axes of each space group's standard setting. Each crystal was relaxed beforehand in r²SCAN+rVV10 in VASP. The learned potential PET-MAD ranked its faces and endings, and with D3 chose the arrangement, and but for magnetic metals and some other magnets set the film's thinning and inner displacements and each slab's far face, which DFT holds as they are. r²SCAN+rVV10 in our DFT code (PAW, 480 eV, dipole correction) relaxed up to 6 Å on each side of the interface, and the same atoms of each slab alone, for up to three pairs of endings. The values are those of the pair with the highest work of separation less the cost of its two cuts, which is the potential's less what the bare slabs gain in DFT. Band edges are those of the unstrained bulk crystals in HSE06, plus any spin–orbit shift from r²SCAN in VASP, lined up by the atoms' potentials in each slab's middle, and followed to the interface along any field there.", "check_against_measurements": {"summary": "The barriers were compared with published measurements on 249 pairs, whatever face was measured and with a pair's two barriers related by its measured gap, and were 0.45 eV off for electrons and 0.53 for holes (root mean square), with the largest misses on wide gaps. Their differences between two substrates under one metal beat predicting none, though for electrons only narrowly without the gaps of over 5 eV, but those between two metals on one substrate didn't: they were 0.44 eV off against 0.38, though 70% of those measured at 0.2 eV or more had the right sign. The works were compared with those of 62 pairs, mostly from liquid drops on ceramics or glass and then raised by 28% (the median by which the solid metals' calculated surface energies exceed their liquids' measured surface tensions), and were 0.76 J/m² too high on average, most of all on nitrides, SiC and diamond, and their differences were worse than predicting none (1.04 against 0.54 J/m²). The dipole is unchecked. Where two metals' barriers were calculated to differ by 0.65 eV or more, the measured difference was typically a third of that, so a ranking of metals is the calculation's, and may not hold in real contacts. The 25 electron barriers that were calculated at 0.6 eV or less, with 1.5 eV or more for holes, were 0.5 eV too low on average. About a fifth of the library was added after this comparison: most of its magnets, ordered alloys and semimetals, every crystal of over 24 atoms, and those with Pr, Nd or a noble gas. Eleven electron barriers with those metals, seven of them Cr's, were then 0.77 eV off, or 0.43 without Cr on BN, which was 2.2 eV too low. Three more were stopped unfinished.", "properties": {"electron barrier": {"bar": "missed, with an error in a change of substrate of 0.63 eV, against a bar of 0.40 and 1.31 for predicting no change", "least_change_taken_as_resolved": "0.65 eV"}, "hole barrier": {"bar": "missed, with an error in a change of substrate of 0.80 eV, against a bar of 0.40 and 1.71 for predicting no change", "least_change_taken_as_resolved": "0.8 eV"}}, "failed": {"a barrier's change between two metals on one substrate": "an error of 0.44 eV, against a bar of 0.40 and 0.38 for predicting no change", "work of separation": "an error in a change of 1.04 J/m², against a bar of 0.45 and 0.54 for predicting no change"}}, "warnings": ["Nothing tests how far the two crystals would react in time, or whether this interface could be grown. Other faces, endings or oxygen contents can give very different values."], "caution": "Some of these results are doubtful; see the notes after them.", "substrate": {"formula": "KAuO2", "space_group": "Pmmm", "face": "(011)", "cells_in_the_ending": 1, "outer_planes_before_relaxing": "O, KAu at 0.7 Å, O at 1.4 Å", "on_the_relaxed_bare_face": "each element's outermost atom lies at a depth of 0.0 Å for O, 0.5 Å for Au and 0.5 Å for K", "hse06_gap_eV": 2.9, "r2scan_rvv10_gap_without_spin_orbit_coupling_eV": 1.52, "spin_orbit_coupling_included": true, "bare_ionisation_energy_eV": 6.02, "bare_electron_affinity_eV": 3.12}, "film": {"formula": "In", "space_group": "I4/mmm", "face": "(101)", "cells_in_the_ending": 1, "outer_planes_before_relaxing": "In, In at 2.7 Å", "note": "The lattice lengths are the unstrained crystal's, and the bare levels the strained film's.", "bare_work_function_eV": 3.92}, "fit": "4 cells of In(101) on 2 of KAuO₂(011), with [10-1] along [100], in 41.1 Å² and 84 atoms; the film is strained by +5.0% and +2.6% in the plane and −6.4% along its normal", "values": {"electron_barrier_eV": 0.53, "hole_barrier_eV": 2.37, "work_of_separation_J_per_m2": 0.6, "shortest_distance_across_A": 2.29, "interface_dipole_eV": 0.28}, "standard_errors": {"electron_barrier_eV": 0.2, "hole_barrier_eV": 0.2, "interface_dipole_eV": 0.2}, "definitions": {"electron_barrier_eV": "The substrate's conduction edge less the Fermi level.", "hole_barrier_eV": "The Fermi level less the substrate's valence edge.", "work_of_separation_J_per_m2": "The energy to part the interface into two relaxed slabs, with the film still strained.", "shortest_distance_across_A": "The shortest distance between an atom of the substrate and one of the film.", "interface_dipole_eV": "How far joining raises the film's levels against the substrate's, from where a common vacuum level puts them.", "standard_errors": "Rough allowances for tied endings, a field in a slab, charge in r²SCAN's bands or a semimetal's gap on the k-mesh. They aren't statistical, and leave out the method's own error."}, "search": ["the learned potential PET-MAD, with D3's dispersion, relaxed 32 placings, and has a work of separation of 0.69 J/m² for this one", "KAuO₂ ends, before relaxing and in one cell of its face, in O, KAu at 0.7 Å, O at 1.4 Å"], "other_endings": [], "bonding": "shortest distance across 2.29 Å (In–O, the film's atom first); contacts within 1.17 times their covalent radii and 0.7 Å of both atoms' shortest: In–O 4.9 per nm² at 2.29–2.30 Å, In–K 9.7 per nm² at 3.85–3.99 Å", "structure": {"cell_A": [[6.05, 0.0, 0.0], [0.0, 6.789, 0.0], [0.0, 0.0, 48.0]], "symbols": "O K Au O O K Au O O K Au O O K Au O O K Au O O K Au O O K Au O O K Au O O K Au O O K Au O O K Au O O K Au O O K Au O O K Au O O K Au O O K Au O In In In In In In In In In In In In In In In In In In In In", "substrate_atoms": 64, "positions_from_the_learned_potential_A": [[1.52, 1.45, 6.59], [0.01, 6.14, 7.15], [0.0, 2.68, 7.05], [1.52, 3.92, 7.55], [1.51, 6.4, 9.49], [0.0, 4.16, 10.07], [0.0, 0.76, 10.14], [1.51, 1.93, 10.77], [1.51, 4.59, 12.41], [0.0, 2.33, 13.1], [0.0, 5.73, 13.1], [1.51, 0.08, 13.79], [1.51, 2.76, 15.42], [0.0, 0.51, 16.11], [0.0, 3.9, 16.11], [1.51, 5.04, 16.8], [1.51, 0.94, 18.43], [0.0, 5.47, 19.12], [0.0, 2.08, 19.12], [1.51, 3.22, 19.81], [1.51, 5.9, 21.44], [0.0, 3.65, 22.13], [0.0, 0.25, 22.13], [1.51, 1.4, 22.82], [1.5, 4.06, 24.5], [6.05, 1.81, 25.08], [6.04, 5.21, 25.17], [1.5, 6.36, 25.87], [1.51, 2.25, 27.51], [6.05, 0.02, 28.06], [6.05, 3.43, 28.13], [1.51, 4.6, 28.8], [4.54, 1.45, 6.59], [3.03, 6.14, 7.15], [3.03, 2.68, 7.05], [4.54, 3.92, 7.55], [4.54, 6.4, 9.49], [3.03, 4.16, 10.07], [3.03, 0.76, 10.14], [4.54, 1.93, 10.77], [4.54, 4.59, 12.41], [3.02, 2.33, 13.1], [3.02, 5.73, 13.1], [4.54, 0.08, 13.79], [4.54, 2.76, 15.42], [3.02, 0.51, 16.11], [3.02, 3.9, 16.11], [4.54, 5.04, 16.8], [4.54, 0.94, 18.43], [3.02, 5.47, 19.12], [3.02, 2.08, 19.12], [4.54, 3.22, 19.81], [4.54, 5.9, 21.44], [3.02, 3.65, 22.13], [3.02, 0.25, 22.13], [4.54, 1.4, 22.82], [4.53, 4.06, 24.5], [3.02, 1.81, 25.07], [3.02, 5.21, 25.17], [4.53, 6.36, 25.87], [4.53, 2.26, 27.51], [3.02, 0.02, 28.06], [3.02, 3.42, 28.13], [4.53, 4.6, 28.79], [5.94, 4.01, 41.41], [4.89, 5.7, 38.8], [0.83, 5.71, 36.32], [5.85, 3.84, 33.73], [4.5, 1.48, 31.34], [2.91, 5.71, 41.41], [1.87, 0.61, 38.8], [3.85, 0.62, 36.32], [2.85, 6.04, 33.74], [1.5, 4.77, 31.1], [5.94, 0.61, 41.41], [4.89, 2.31, 38.8], [0.83, 2.32, 36.32], [5.88, 0.43, 33.89], [4.52, 4.92, 31.08], [2.91, 2.31, 41.41], [1.87, 4.01, 38.8], [3.85, 4.02, 36.32], [2.82, 2.73, 33.75], [1.47, 1.3, 31.34]], "relaxed_positions_A": [[1.52, 1.45, 6.59], [0.01, 6.14, 7.15], [0.0, 2.68, 7.05], [1.52, 3.92, 7.55], [1.51, 6.4, 9.49], [0.0, 4.16, 10.07], [0.0, 0.76, 10.14], [1.51, 1.93, 10.77], [1.51, 4.59, 12.41], [0.0, 2.33, 13.1], [0.0, 5.73, 13.1], [1.51, 0.08, 13.79], [1.51, 2.76, 15.42], [0.0, 0.51, 16.11], [0.0, 3.9, 16.11], [1.51, 5.04, 16.8], [1.51, 0.94, 18.43], [0.0, 5.47, 19.12], [0.0, 2.08, 19.12], [1.51, 3.22, 19.81], [1.51, 5.9, 21.44], [0.0, 3.65, 22.13], [0.0, 0.25, 22.13], [1.51, 1.4, 22.82], [1.51, 4.07, 24.45], [6.05, 1.83, 25.12], [6.05, 5.21, 25.13], [1.51, 6.35, 25.83], [1.54, 2.21, 27.49], [6.06, 0.0, 28.07], [6.07, 3.4, 28.13], [1.54, 4.58, 28.83], [4.54, 1.45, 6.59], [3.03, 6.14, 7.15], [3.03, 2.68, 7.05], [4.54, 3.92, 7.55], [4.54, 6.4, 9.49], [3.03, 4.16, 10.07], [3.03, 0.76, 10.14], [4.54, 1.93, 10.77], [4.54, 4.59, 12.41], [3.02, 2.33, 13.1], [3.02, 5.73, 13.1], [4.54, 0.08, 13.79], [4.54, 2.76, 15.42], [3.02, 0.51, 16.11], [3.02, 3.9, 16.11], [4.54, 5.04, 16.8], [4.54, 0.94, 18.43], [3.02, 5.47, 19.12], [3.02, 2.08, 19.12], [4.54, 3.22, 19.81], [4.54, 5.9, 21.44], [3.02, 3.65, 22.13], [3.02, 0.25, 22.13], [4.54, 1.4, 22.82], [4.54, 4.07, 24.45], [3.03, 1.83, 25.12], [3.03, 5.21, 25.13], [4.54, 6.35, 25.82], [4.55, 2.22, 27.48], [3.04, -0.0, 28.06], [3.04, 3.4, 28.13], [4.55, 4.6, 28.8], [5.9, 4.05, 41.43], [4.86, 5.74, 38.82], [0.79, 5.75, 36.34], [5.76, 3.93, 33.81], [4.56, 1.65, 31.36], [2.88, 5.75, 41.43], [1.83, 0.65, 38.82], [3.82, 0.66, 36.34], [2.76, 5.99, 33.82], [1.54, 4.71, 31.12], [5.9, 0.65, 41.43], [4.86, 2.35, 38.82], [0.79, 2.36, 36.34], [5.77, 0.48, 33.93], [4.55, 4.97, 31.08], [2.88, 2.35, 41.43], [1.83, 4.05, 38.82], [3.82, 4.06, 36.34], [2.72, 2.68, 33.83], [1.53, 1.22, 31.39]], "largest_force_eV_per_A": 0.023}, "notes_on_the_results": {"known_limit": "Against measurements of liquid metals on crystals with a gap, this method's works of separation did worse than predicting no change. They are those of ideal, clean faces, and can be many times the measured ones, above all on diamond, SiC and nitrides. ", "warnings": ["The Fermi level has reached r²SCAN's own conduction band, whose carriers hold it back, so the barriers are less sure. The edges are read just behind the relaxed atoms.", "The calculated cell of In differs in shape from its measured one by over 5%, so the fit and the strains may not be the real crystal's."]}, "run_times": ["structure search with the learned potential PET-MAD and D3 (84 atoms): 188 s on 16 vCPUs (AMD EPYC).", "r²SCAN+rVV10 potentials and edges of a bulk crystal in our DFT code (4 atoms): 5 s on 16 vCPUs (AMD EPYC).", "HSE06 band edges of a bulk crystal in our DFT code (4 atoms): 8 s on 16 vCPUs (Intel Xeon).", "r²SCAN+rVV10 relaxation of a slab in our DFT code, 3 runs (20 to 84 atoms): 32 to 571 s each on 16 vCPUs (Intel Xeon).", "r²SCAN+rVV10 single point of a slab in our DFT code, 3 runs (20 to 84 atoms): 26 to 180 s each on 16 vCPUs (Intel Xeon)."]}